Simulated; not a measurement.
{"material": "amorphous AlN", "defect": "interstitial F", "method": "These results are calculated by density functional theory, in the hybrid HSE06 unless a key names another functional. The film is modelled by 6 periodic cells, with no surface, which were chosen from 12 for a low energy and a wide gap. First the learned potential PET-MAD-S 1.6 quenched them from the melt at about 100 K/ps, with springs to keep hot anions from pairing. r²SCAN then aged each by keeping whichever of over 100 local disturbances lowered it, and r²SCAN+rVV10 relaxed it to zero stress. Plain r²SCAN then relaxed its atoms once more. Each site is a random hollow of a cell. The film only relaxes about the defect, and isn't melted or annealed with it, so an impurity that was there during growth may be bonded otherwise. The search can move the defect by a bond or more, and to another place at each charge. Our plane-wave PAW DFT code relaxed each charge at fixed volume and spin, first in r²SCAN (500 eV) from distorted starts and from the neighbouring charges' structures, and then in HSE06 (450 eV) from the best of those, at the k-point (¼, ¼, ¼), with Γ too for the band edges. Spin–orbit coupling and zero-point motion are left out. Charged cells have Kumagai and Oba's correction, and vertical levels that of Gake et al., both in our own code, with the film's dielectric constants from perturbation theory in r²SCAN, at Γ in one to three of its cells.", "known_error": "In our tests, mostly on vacancies, H and main-group guests in oxides and nitrides, a site's thermodynamic level in HSE06 moved by 0.05 eV in VASP at the same structures (root mean square), by 0.2 in a cell four times as large, and by 0.2 with 60% more starts, which moved a mean of six sites by 0.1. Most hardly moved, and a few by 1 eV or more. Those starts moved HSE06's vertical levels by 0.4 eV, and formation energies in both HSE06 and r²SCAN by 0.2, apart from two sites in Si₃N₄. Where we compared them, HSE06's gaps of such cells lay from about 1.5 eV under measured ones (SiO₂ and AlN) to about 1 over (Nb₂O₅), so whether a level near an edge is in a real film's gap isn't settled.", "check_against_measurements": "We found no measured level of an identified defect in an amorphous nitride. In HSE06, eleven vertical levels in amorphous oxides were 0.9 eV from measured absorption, photoemission and detrapping energies (root mean square), which misses our bar of 0.6, though an absorption also has the attraction that these leave out. The error in a change was 1.2 eV, against 2.1 for predicting none. HSE06's thermodynamic levels in two silicate glasses failed against redox potentials in melts: under 80% of pairs were in order, and changes were worse than predicting none. A melt compensates each charge and these cells don't, and the errors follow the defect's charge, by about 1 eV for each unit.", "definitions": "A level is the Fermi level at which two relaxed charges are equal in energy, whatever barrier lies between them. A vertical level keeps the atoms of its first charge, and has no attraction between electron and hole. Each method's edges are its own highest filled and lowest empty levels of the same cell with nothing added. They can be tail states, and they and the film's own traps can lie on the miscoordinated atoms that a fast quench leaves. U is the level at which a charge gains an electron less that at which it loses one. It is given only at sites where every carrier is on or beside the defect, so its mean needn't be the difference of the mean levels. A carrier counts as spread if under about half of it lies in a sphere of 15 atoms' volume. So small a cell can't hold a shallow, hydrogen-like state. A state with no unpaired electron is spin-restricted. Each method has its own state of each charge, which is the lowest that it found, except that one with a spread carrier has to be 0.7 eV lower to count, and one with a carrier trapped elsewhere 0.5 eV. Charges that weren't tried can be lower, as the film itself can trap further carriers. A bond is any contact within 0.45 Å of the covalent radii's sum that no third atom bridges at over 80°. Formation energies have the Fermi level at the method's own valence edge, and exchange atoms with F₂ molecules. They leave out what the glass itself gained, where undoing the defect shows a gain. An atom's spin or share is that in its Voronoi cell.", "charges_tried": ["0", "−1"], "site": "3 of 6", "place_angstrom": [9.46, 8.82, 4.57], "the_host_cells_atoms_by_number_of_bonds_in_r2scan": {"Al": {"4": 52, "5": 2}, "N": {"3": 3, "4": 48, "5": 3}}, "structure_before_relaxing_made_from_the_r2scan_host": {"lattice_angstrom": [[10.705, 0.008, -0.05], [0.007, 10.596, -0.036], [-0.052, -0.034, 10.426]], "positions_angstrom": {"Al1": [0.18, 5.6, 6.19], "Al2": [9.74, 8.95, 0.03], "Al3": [0.81, 7.41, 4.49], "Al4": [8.64, 6.79, 5.51], "Al5": [7.85, 10.58, 8.71], "Al6": [9.98, 5.23, 3.28], "Al7": [3.62, 3.82, 0.92], "Al8": [7.0, 4.4, 2.62], "Al9": [1.84, 9.58, 0.05], "Al10": [10.07, 8.92, 7.12], "Al11": [5.59, 8.86, 8.34], "Al12": [6.46, 2.64, 7.84], "Al13": [5.96, 7.33, 3.9], "Al14": [3.19, 8.7, 2.7], "Al15": [0.47, 6.68, 9.17], "Al16": [4.3, 9.15, 5.43], "Al17": [2.91, 1.41, 4.51], "Al18": [7.41, 5.04, 7.98], "Al19": [2.12, 4.31, 3.84], "Al20": [-0.01, 2.29, 3.28], "Al21": [10.33, 1.39, 9.77], "Al22": [5.8, 7.03, 6.64], "Al23": [6.03, 1.78, 0.34], "Al24": [1.86, 9.56, 5.66], "Al25": [9.73, 3.55, 8.34], "Al26": [4.44, 5.4, 8.62], "Al27": [6.27, 4.8, 10.29], "Al28": [8.94, 8.24, 2.96], "Al29": [2.64, 1.92, 9.81], "Al30": [7.32, 9.58, 5.58], "Al31": [3.19, 8.3, 8.06], "Al32": [1.85, 4.06, 8.41], "Al33": [8.57, 0.94, 3.85], "Al34": [0.53, 4.23, 0.77], "Al35": [9.81, 0.95, 6.47], "Al36": [3.13, 6.24, 6.01], "Al37": [1.28, 0.94, 7.89], "Al38": [5.68, 10.45, 3.06], "Al39": [5.76, 1.91, 4.73], "Al40": [8.4, 3.54, 5.39], "Al41": [3.64, 7.24, 0.07], "Al42": [3.62, 3.23, 6.63], "Al43": [4.62, 9.96, 0.2], "Al44": [8.93, 6.2, 0.75], "Al45": [4.25, 5.97, 2.02], "Al46": [0.58, 10.03, 2.76], "Al47": [4.13, 0.78, 7.37], "Al48": [8.62, 3.26, 1.11], "Al49": [0.91, 7.22, 1.64], "Al50": [5.06, 4.71, 4.13], "Al51": [3.23, 1.11, 2.06], "Al52": [6.83, 8.67, 0.51], "Al53": [8.11, 7.39, 8.66], "Al54": [8.48, 0.32, 1.46], "N55": [9.85, 3.17, 10.23], "N56": [0.58, 10.27, 6.71], "N57": [6.72, 3.4, 0.99], "N58": [0.59, 3.99, 2.74], "N59": [9.0, 1.91, 2.27], "N60": [4.45, 5.41, 0.15], "N61": [7.79, 5.81, 9.69], "N62": [6.46, 10.6, 1.27], "N63": [7.19, 8.9, 9.14], "N64": [4.9, 6.19, 5.27], "N65": [6.61, 1.32, 9.07], "N66": [4.46, 1.24, 3.45], "N67": [10.4, 7.02, 3.04], "N68": [0.54, 9.0, 1.15], "N69": [2.75, 3.11, 5.08], "N70": [5.2, 2.13, 6.54], "N71": [2.11, 7.81, 9.44], "N72": [4.82, 8.82, 3.64], "N73": [5.82, 8.92, 6.45], "N74": [8.43, 8.01, 1.15], "N75": [1.66, 8.97, 3.89], "N76": [5.11, 8.23, 0.43], "N77": [7.69, 7.96, 4.39], "N78": [6.9, 0.4, 4.43], "N79": [9.37, 5.09, 5.05], "N80": [5.91, 5.89, 2.78], "N81": [3.18, 10.01, 1.32], "N82": [4.1, 2.0, 0.57], "N83": [2.02, 3.67, 10.25], "N84": [10.42, 1.91, 7.93], "N85": [4.74, 7.16, 8.19], "N86": [9.12, 0.07, 10.19], "N87": [3.3, 0.11, 5.81], "N88": [2.81, 7.11, 1.82], "N89": [0.28, 5.02, 7.99], "N90": [6.64, 3.56, 4.31], "N91": [1.51, 1.14, 3.07], "N92": [8.14, 3.51, 7.27], "N93": [2.87, 8.1, 6.28], "N94": [10.35, 7.49, 5.97], "N95": [7.57, 6.6, 7.03], "N96": [9.39, 10.05, 2.99], "N97": [3.17, 4.89, 7.42], "N98": [8.66, 4.9, 2.04], "N99": [3.66, 4.38, 2.74], "N100": [1.35, 0.59, 9.76], "N101": [5.85, 4.27, 8.54], "N102": [9.58, 2.03, 4.94], "N103": [4.12, 9.98, 8.68], "N104": [2.76, 2.12, 7.95], "N105": [9.89, 8.01, 8.79], "N106": [0.11, 6.04, 0.43], "N107": [8.57, 10.18, 6.89], "N108": [1.65, 5.79, 4.98], "F109": [9.46, 8.82, 4.57]}}, "gap_in_hse06_ev": 3.42, "gap_in_r2scan_ev": 2.65, "levels": [{"charges": "0/−1", "above_valence_edge_in_hse06_ev": 0.81, "below_conduction_edge_in_hse06_ev": 2.61, "above_valence_edge_in_r2scan_ev": 0.32, "notes_on_hse06": ["Here a carrier lies mainly on the film's atoms beyond the defect's first neighbours at charge 0, in a trap that the film has anyway or that the defect made."]}], "states_in_hse06": [{"charge": "0", "unpaired_electrons": 1, "carriers": "some trapped elsewhere in the film", "lowest_of_the_charges_tried_at_fermi_levels": "below 0.81 eV", "formation_energy_in_hse06_ev": -2.44, "formation_energy_in_r2scan_ev": -2.8, "bonds_of_the_added_F": "Al at 1.84, Al at 1.90 Å", "atoms_with_most_spin": [{"atom": "N76", "spin": 0.71, "from_the_added_atom_angstrom": 7.4, "bonds": "Al at 1.84, Al at 1.86, Al at 1.90 Å"}, {"atom": "N85", "spin": 0.12, "from_the_added_atom_angstrom": 6.5, "bonds": "Al at 1.81, Al at 1.85, Al at 1.91, Al at 2.36 Å"}], "unpaired_electrons_tried_in_either_method": [1], "starts": {"HSE06": 2, "r²SCAN": 22}, "largest_force_ev_per_angstrom": 0.036, "relaxed_positions_of_atoms_that_moved_over_0.15_angstrom": {"Al10": [10.18, 8.86, 7.28], "Al11": [5.44, 8.87, 8.27], "Al31": [2.67, 8.67, 7.97], "Al35": [9.74, 1.06, 6.36], "Al37": [1.3, 0.82, 8.04], "Al41": [3.64, 7.22, -0.09], "Al43": [4.59, 10.13, 0.1], "N56": [1.13, 9.7, 7.47], "N100": [1.35, 0.68, 9.94], "N102": [9.46, 2.15, 4.88], "F109": [11.1, 10.86, 5.35]}}, {"charge": "−1", "unpaired_electrons": 0, "lowest_of_the_charges_tried_at_fermi_levels": "above 0.81 eV", "formation_energy_in_hse06_ev": -1.63, "formation_energy_in_r2scan_ev": -2.47, "correction_included_in_hse06_ev": 0.07, "bonds_of_the_added_F": "Al at 1.84, Al at 1.91 Å", "unpaired_electrons_tried_in_either_method": [0], "starts": {"HSE06": 1, "r²SCAN": 11}, "largest_force_ev_per_angstrom": 0.015, "relaxed_positions_of_atoms_that_moved_over_0.15_angstrom": {"Al10": [10.18, 8.86, 7.27], "Al11": [5.43, 8.77, 8.42], "Al31": [2.68, 8.67, 7.98], "Al35": [9.75, 1.07, 6.35], "Al37": [1.31, 0.82, 8.05], "Al41": [3.68, 7.24, -0.09], "N56": [1.13, 9.7, 7.47], "N100": [1.34, 0.69, 9.94], "N102": [9.45, 2.15, 4.87], "F109": [11.11, 10.88, 5.35]}}]}